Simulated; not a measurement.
{"material": "amorphous BaHfO₃ on Ge", "family": "amorphous insulators on silicon, germanium and other cubic channels", "design": {"channel": "Ge", "host": "Ba", "guest": "Hf", "share": 0.5, "nitrogen": 0}, "what": "one cell of amorphous BaHfO₃", "formula": "Ba19Hf19O57", "method": "Quenched from the melt with the learned potential PET-MAD, which also gave the vibrations, and relaxed with its cell in r²SCAN (our DFT code). The gap with vibrations is from one snapshot, so its difference from the gap at rest is noisy. A gap is at Γ. It passes over one filled level for every 20 anions, and up to as many empty ones that are spread over fewer than ten atoms. The optical permittivity is from r²SCAN in VASP.", "check_against_measurements": {"summary": "This method failed its check, against internal photoemission from one group on 12 channels and photoemission from seven groups on silicon. Between channels, a change in the insulator's conduction edge over the channel's valence edge was 0.68 eV off (root mean square), where 0.5 was allowed and predicting no change gives 0.70. A change of insulator was 0.69 eV off for electrons, against 0.64, and 0.87 for holes, against 0.92. Without silica, both were about twice as far off as predicting no change. Against internal photoemission, the conduction edges of insulators other than silica lay 0.5 eV too low on silicon, on average, and 0.5 eV too high on germanium. Barriers for holes were 0.7 eV too high on average, and Al₂O₃'s and HfO₂'s on silicon 0.9 to 2.3 eV too high. Nine of the alloy channels weren't compared, SiGe among them. The channel's gap, which the barrier for electrons subtracts, is unchecked, as are the density, the permittivity and the bonds.", "properties": {}}, "caveats": ["By our own rule, a cell is partly crystallised if its cations' strongest Bragg peak is over half a perfect crystal's. Glassy ones have 0.15 to 0.4 of it, and some lie between.", "The hybrid's gaps of these glasses can miss those of real films by about 2 eV either way. Silica's is 9.9 eV against a measured 8.9 (Afanas'ev and Stesmans, 2000)."], "quench_ps": 13.8, "partly_crystallised": false, "density_g_cm3": 6.681, "optical_permittivity_zz": 3.476, "gap_ev": {"r2scan": 3.798, "hse06": 4.742, "dielectric_dependent_pbe0": 5.807, "dielectric_dependent_pbe0_with_vibrations": 5.569}, "cations": {"Ba": {"anions_around": 6.053, "median_bond_angstrom": 2.747}, "Hf": {"anions_around": 5.526, "median_bond_angstrom": 2.06}}, "largest_force_left_ev_angstrom": 0.022, "structure_from_learned_potential": {"lattice_angstrom": [[12.065, 0.0, 0.0], [0.0, 12.065, 0.0], [0.0, 0.0, 12.065]], "sites_fractional": [["O", 0.6618, 0.6286, 0.2304], ["Ba", 0.4851, 0.2654, 0.975], ["Hf", 0.0643, 0.7894, 0.1452], ["O", 0.633, 0.8885, 0.2979], ["Hf", 0.3348, 0.0435, 0.8537], ["Hf", 0.3188, 0.0034, 0.5951], ["O", 0.7453, 0.1157, 0.8857], ["O", 0.8869, 0.8255, 0.2211], ["Ba", 0.7121, 0.555, 0.4374], ["O", 0.0611, 0.9419, 0.0823], ["Ba", 0.2022, 0.7909, 0.8316], ["Hf", 0.0291, 0.9776, 0.5653], ["Hf", 0.9282, 0.7465, 0.3968], ["O", 0.5074, 0.5031, 0.4399], ["O", 0.8789, 0.6088, 0.2966], ["Ba", 0.7396, 0.4249, 0.8692], ["O", 0.7975, 0.5886, 0.011], ["Ba", 0.5711, 0.2745, 0.5422], ["Hf", 0.2481, 0.3013, 0.2173], ["O", 0.158, 0.3241, 0.6342], ["O", 0.4502, 0.6765, 0.0903], ["O", 0.2371, 0.5887, 0.4707], ["O", 0.1777, 0.4042, 0.1153], ["O", 0.1555, 0.0364, 0.8871], ["Ba", 0.2532, 0.7945, 0.414], ["O", 0.2039, 0.7326, 0.0755], ["Hf", 0.789, 0.1817, 0.0367], ["Hf", 0.7132, 0.1883, 0.287], ["Ba", 0.4495, 0.0415, 0.2787], ["O", 0.5236, 0.4846, 0.9208], ["O", 0.9648, 0.7741, 0.8619], ["Hf", 0.81, 0.6809, 0.1547], ["O", 0.2866, 0.3683, 0.8512], ["Ba", 0.8306, 0.7392, 0.6843], ["Ba", 0.1158, 0.2794, 0.944], ["O", 0.7028, 0.3521, 0.3282], ["Ba", 0.5903, 0.7134, 0.9352], ["O", 0.8911, 0.5525, 0.7875], ["O", 0.4281, 0.9199, 0.5133], ["Ba", 0.9438, 0.9829, 0.8864], ["O", 0.2627, 0.9409, 0.1916], ["O", 0.3169, 0.1404, 0.705], ["O", 0.3126, 0.1426, 0.9861], ["O", 0.4972, 0.0778, 0.8621], ["Hf", 0.7549, 0.95, 0.1874], ["Hf", 0.3526, 0.4709, 0.4709], ["O", 0.2649, 0.0918, 0.4634], ["O", 0.3564, 0.9183, 0.7401], ["O", 0.8491, 0.024, 0.0744], ["O", 0.5997, 0.1371, 0.3943], ["O", 0.3142, 0.9136, 0.9724], ["Hf", 0.2031, 0.0308, 0.0605], ["O", 0.6852, 0.3122, 0.0617], ["Hf", 0.6373, 0.0374, 0.7907], ["Ba", 0.6953, 0.9633, 0.4918], ["O", 0.7068, 0.8031, 0.1012], ["O", 0.3117, 0.4361, 0.3098], ["O", 0.9902, 0.9035, 0.4293], ["O", 0.1598, 0.1666, 0.1475], ["O", 0.6518, 0.8737, 0.7677], ["O", 0.901, 0.2852, 0.9738], ["O", 0.9138, 0.9439, 0.6691], ["O", 0.3432, 0.4836, 0.6477], ["Ba", 0.0064, 0.085, 0.2783], ["Hf", 0.9615, 0.6248, 0.9165], ["O", 0.8015, 0.0446, 0.3237], ["Ba", 0.4949, 0.7739, 0.6557], ["Ba", 0.1073, 0.5333, 0.6578], ["Ba", 0.2937, 0.5437, 0.9923], ["O", 0.782, 0.758, 0.4734], ["Ba", 0.1085, 0.5292, 0.3133], ["O", 0.6395, 0.1034, 0.6473], ["O", 0.4026, 0.2635, 0.1834], ["O", 0.5022, 0.8878, 0.1075], ["Hf", 0.1779, 0.2286, 0.4971], ["O", 0.0873, 0.7408, 0.2977], ["O", 0.1375, 0.2923, 0.3535], ["Hf", 0.3509, 0.8184, 0.1115], ["O", 0.3931, 0.6563, 0.8076], ["O", 0.8583, 0.2196, 0.1976], ["O", 0.4873, 0.3392, 0.7316], ["Hf", 0.3211, 0.3184, 0.7015], ["O", 0.1778, 0.9129, 0.6025], ["O", 0.6598, 0.0986, 0.1574], ["Ba", 0.8549, 0.4137, 0.1648], ["O", 0.408, 0.7816, 0.2776], ["O", 0.3424, 0.305, 0.5151], ["Ba", 0.5218, 0.4449, 0.2219], ["O", 0.114, 0.5852, 0.8748], ["O", 0.6066, 0.5822, 0.7062], ["Hf", 0.4736, 0.5125, 0.7672], ["O", 0.9897, 0.6542, 0.5153], ["O", 0.0406, 0.1332, 0.5193], ["Hf", 0.5603, 0.7685, 0.213], ["O", 0.9777, 0.6608, 0.0898]]}, "structure_after_r2scan": {"lattice_angstrom": [[11.89, 0.133, 0.518], [0.133, 11.993, 0.016], [0.518, 0.016, 12.071]], "sites_fractional": [["O", 0.6656, 0.63, 0.2326], ["Ba", 0.5017, 0.2545, 0.9497], ["Hf", 0.0697, 0.8081, 0.1558], ["O", 0.6176, 0.8963, 0.2715], ["Hf", 0.3576, 0.0264, 0.867], ["Hf", 0.2946, 0.0075, 0.6174], ["O", 0.7162, 0.1664, 0.8741], ["O", 0.8821, 0.833, 0.2324], ["Ba", 0.7133, 0.5513, 0.439], ["O", 0.0569, 0.9632, 0.1025], ["Ba", 0.2283, 0.7521, 0.8403], ["Hf", 0.9885, 0.0041, 0.5992], ["Hf", 0.9118, 0.7617, 0.3992], ["O", 0.5088, 0.4924, 0.4349], ["O", 0.8901, 0.6152, 0.2894], ["Ba", 0.7558, 0.4106, 0.8587], ["O", 0.8337, 0.5642, 0.03], ["Ba", 0.5926, 0.2746, 0.5237], ["Hf", 0.2358, 0.319, 0.2245], ["O", 0.1506, 0.3178, 0.6712], ["O", 0.4522, 0.6511, 0.0966], ["O", 0.2393, 0.6019, 0.4872], ["O", 0.1334, 0.4115, 0.1481], ["O", 0.181, 0.0769, 0.9201], ["Ba", 0.2467, 0.816, 0.4172], ["O", 0.2004, 0.7106, 0.0855], ["Hf", 0.7866, 0.1733, 0.0211], ["Hf", 0.7081, 0.2027, 0.2586], ["Ba", 0.4554, 0.0466, 0.2273], ["O", 0.5465, 0.48, 0.8975], ["O", 0.0044, 0.7489, 0.8167], ["Hf", 0.8217, 0.6802, 0.1538], ["O", 0.3049, 0.3451, 0.8622], ["Ba", 0.8326, 0.7371, 0.6803], ["Ba", 0.1024, 0.285, 0.8983], ["O", 0.7386, 0.3399, 0.3442], ["Ba", 0.5909, 0.7194, 0.9249], ["O", 0.8911, 0.5544, 0.788], ["O", 0.406, 0.9223, 0.5228], ["Ba", 0.9962, 0.9503, 0.8941], ["O", 0.2412, 0.9114, 0.1983], ["O", 0.3294, 0.1352, 0.7187], ["O", 0.37, 0.0914, 0.0259], ["O", 0.5194, 0.0542, 0.8344], ["Hf", 0.7581, 0.9504, 0.1697], ["Hf", 0.3507, 0.4734, 0.4765], ["O", 0.2353, 0.0924, 0.4879], ["O", 0.3418, 0.9087, 0.7484], ["O", 0.8369, 0.0095, 0.0243], ["O", 0.5699, 0.1615, 0.3544], ["O", 0.3017, 0.8921, 0.9754], ["Hf", 0.2139, 0.0361, 0.0798], ["O", 0.6802, 0.2965, 0.1088], ["Hf", 0.6825, 0.037, 0.768], ["Ba", 0.6581, 0.9658, 0.4633], ["O", 0.7177, 0.7969, 0.0915], ["O", 0.3074, 0.4373, 0.3218], ["O", 0.9525, 0.9128, 0.4735], ["O", 0.1888, 0.1599, 0.1896], ["O", 0.6606, 0.8682, 0.7544], ["O", 0.8947, 0.2895, 0.9603], ["O", 0.8706, 0.9918, 0.722], ["O", 0.3445, 0.4837, 0.657], ["Ba", 0.9967, 0.098, 0.3075], ["Hf", 0.9675, 0.6189, 0.9134], ["O", 0.7847, 0.0483, 0.3066], ["Ba", 0.5084, 0.7824, 0.6448], ["Ba", 0.0969, 0.5389, 0.661], ["Ba", 0.2983, 0.5097, 0.0064], ["O", 0.7553, 0.7649, 0.4729], ["Ba", 0.1013, 0.5459, 0.3398], ["O", 0.6669, 0.1004, 0.6255], ["O", 0.3738, 0.3335, 0.124], ["O", 0.4989, 0.8616, 0.0797], ["Hf", 0.1612, 0.2381, 0.5186], ["O", 0.0774, 0.7617, 0.3119], ["O", 0.1232, 0.308, 0.3796], ["Hf", 0.3446, 0.7941, 0.1136], ["O", 0.4188, 0.6561, 0.8037], ["O", 0.8713, 0.1955, 0.1708], ["O", 0.4992, 0.3361, 0.7139], ["Hf", 0.3315, 0.3138, 0.7036], ["O", 0.1337, 0.9458, 0.6485], ["O", 0.6587, 0.0863, 0.1342], ["Ba", 0.9017, 0.3964, 0.1608], ["O", 0.4053, 0.7782, 0.2744], ["O", 0.328, 0.3077, 0.5221], ["Ba", 0.5254, 0.4537, 0.2101], ["O", 0.1098, 0.5384, 0.8888], ["O", 0.6233, 0.5746, 0.6678], ["Hf", 0.4929, 0.5092, 0.7497], ["O", 0.9665, 0.6526, 0.5081], ["O", 0.0097, 0.1551, 0.5431], ["Hf", 0.5618, 0.7625, 0.2006], ["O", 0.973, 0.7261, 0.0542]]}, "run_times": ["r²SCAN and HSE06 on the channel's crystal in our DFT code (8 atoms): 44 s on 16 vCPUs (Intel Xeon).", "melt, quench and vibrations of the glass with PET-MAD, 6 runs (95 atoms): 847 to 1,868 s each on 4 vCPUs (AMD EPYC, Intel Xeon).", "r²SCAN relaxation of the glass in our DFT code, 6 runs (95 atoms): 130 to 1,600 s each on 16 vCPUs (AMD EPYC, Intel Xeon).", "levels of the glass in our DFT code, once with HSE06 and twice with dielectric-dependent PBE0, 6 runs (95 atoms): 449 to 1,434 s each on 16 vCPUs (AMD EPYC, Intel Xeon).", "melt and quench of the insulator on the channel with PET-MAD, 10 runs (219 atoms): 975 to 1,292 s each on 16 vCPUs (AMD EPYC).", "r²SCAN relaxation of the stack in our DFT code, 10 runs (219 atoms): 273 to 597 s each on 16 vCPUs (AMD EPYC)."]}